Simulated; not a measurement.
{"film": "amorphous Al₂SiO₅", "guest": "Ni", "charge": "0", "method": "Plane-wave PAW DFT in our DFT code, at Γ, in fixed periodic cells with one added atom of the guest. Many starts were proposed by a learned potential, and r²SCAN found every structure here, with a cutoff of 330 eV, coarse grids and a held total spin. Energies are single points at those structures, with a free spin and the program's search for lower electronic states, in r²SCAN, r²SCAN+rVV10 and PBEsol at 570 eV, and in HSE06 and DD-PBE0 at 510 eV. (The cutoffs are smooth, and the program's warnings quote their upper ends, 10% higher.) Another method may prefer another site, spin or path than r²SCAN's. DD-PBE0 is PBE0 with 1/ε∞ of exact exchange, here 0.39. A full shell with a wide gap was tested for a magnetic state only in r²SCAN. There is no spin–orbit coupling, and no thermal or zero-point term. A cell's highest filled and lowest empty Kohn–Sham levels are given where they lie at the guest, shifted for its images, which can put them outside the gap.", "cells": "The film is modelled by 6 periodic cells, with no surface, which were chosen from 8 for a low energy, a wide gap and few dangling bonds. First the learned potential PET-MAD-S 1.6 quenched them from the melt at a median rate of about 70 K/ps, with springs to keep hot anions from pairing. r²SCAN, in an earlier build of our DFT code, then aged each by keeping whichever of over 100 local disturbances lowered it, and r²SCAN+rVV10 relaxed it to zero stress. This record uses 2 of them.", "check_against_measurements": "This film and charge haven't been checked. In the method's main check, which it missed, singly charged ions' barriers in SiO₂ and As₂Se₃ were about a quarter too low. Six looser comparisons were from 56% too low to 31% too high, and four disputed or doubtful measurements were missed by factors of 2 to 9.", "known_errors": "Cells' barriers scatter by a median 21% of their mean. A missed chain leaves a barrier too high, and a missed site too low. Searched twice as hard from another seed, 11 barriers under 2.8 eV moved by a mean of 7% (37% at worst). Higher ones are usually too high: 11 moved by a mean of 12% (39% at worst), mostly downwards. The RPA, at r²SCAN's structures, differed from 113 full shells' barriers by a mean of 4%, and VASP's r²SCAN from 14 barriers by 1%. In cells four times as large, 9 barriers at charge +1 moved by a mean of 1.4%, and 3 other saddles weren't found again. Real films have rarer and deeper traps, and other defects, than a few small cells do.", "film_alone": {"atoms_in_a_cell": {"Al": 28, "O": 70, "Si": 14}, "density_g_per_cm3": 2.85, "r²SCAN_permittivity_at_Γ_as_a_median_of_three_cells": {"static": 6.53, "optical": 2.55}, "gap_at_Γ_eV": {"r²SCAN": 4.64, "r²SCAN+rVV10": 4.55, "PBEsol": 3.92, "HSE06": 5.75, "DD-PBE0": 7.94}}, "definitions": "A cell's barrier is the highest top on the lowest chain of hops found that takes the guest from its lowest site to a site at least 10 Å away, and counts from the lowest site. The search, in r²SCAN, pulled the guest from the low sites in many directions, ran elastic bands between some of them, converged the saddles that mattered, and relaxed to both sides of each. The other methods were run only at the first site and r²SCAN's one or two highest tops, so they can miss their own highest. It's that atom's own barrier, with no field and no other defect. The charge is the whole cell's, and the barrier has no correction for its images. The film's strain energy is that of its atoms as they stand, with the guest taken away, over the untouched film. Its lasting change compares the last site with the first, each emptied and relaxed. Two of the film's atoms count as bonded up to 0.33 Å over their covalent radii's sum, unless both are Si, Ge, B or P and they share two or more N, O or C neighbours. A bond is listed as broken or made only if their distance also changes by over 0.5 Å, and a metal's contacts with metals, Si or Ge aren't listed.", "this_charge's_mean_energy_over_the_stablest_at_mid-gap_eV": {"r²SCAN": 0.88, "HSE06": 1.62}, "mean_barrier_eV": {"r²SCAN": 1.66, "r²SCAN+rVV10": 1.66, "PBEsol": 1.59, "HSE06": 1.62, "DD-PBE0": 1.49}, "methods_spread_percent_of_r²SCAN's": 10, "methods_agree_on_the_cells'_order": true, "rates": {"about": "log₁₀ of the rate a second of such a move, from each method's mean barrier, with an assumed prefactor of 10¹³ a second, no field, and the film and the charge unchanged. An error of 0.2 eV is 1.5 powers of ten at 400 °C.", "100 °C": {"r²SCAN": -9.4, "r²SCAN+rVV10": -9.4, "PBEsol": -8.5, "HSE06": -8.9, "DD-PBE0": -7.1, "r²SCAN's_slowest_and_fastest_cells": [-9.5, -9.2]}, "400 °C": {"r²SCAN": 0.6, "r²SCAN+rVV10": 0.6, "PBEsol": 1.1, "HSE06": 0.9, "DD-PBE0": 1.8, "r²SCAN's_slowest_and_fastest_cells": [0.5, 0.7]}}, "by_cell": {"cell 1": {"search": "625 pulls and 24 bands met 207 sites and 79 converged saddles, in 18,951 force calls, of which the last 3,911 gained little or nothing. It had gone on from a lower site that was found after it first ended.", "barrier_eV": {"r²SCAN": 1.64, "r²SCAN+rVV10": 1.65, "PBEsol": 1.57, "HSE06": 1.55, "DD-PBE0": 1.34}, "r²SCAN": {"lowest_site": {"film's_bonds_changed": {"broken": {"Al–O": 4, "Si–O": 2}, "made": {"Al–O": 3, "Si–O": 1}}, "neighbours_Å": "O 1.83, O 1.86, Si 2.14", "guest's_Bader_charge_e": 0.1, "cell's_moment_μB": 0, "highest_filled_level": {"over_the_film's_valence_edge_eV": 2.28, "share_on_the_guest": 0.84}, "lowest_empty_level": {"over_the_film's_valence_edge_eV": 4.41, "share_on_the_guest": 0.46}, "film's_strain_energy_eV": 3.44, "atoms_within_3.6_Å_of_the_guest_xyz": "O 0.54 0.96 -1.46; O -0.41 -0.99 1.52; Si -1.81 1.13 0.17; Si -1.39 -2.06 0.68; O -1.38 -2.00 -0.95; Al 0.34 2.53 -0.73; O 1.36 -1.37 -1.89; O -1.33 2.62 -0.20; O 1.40 2.50 0.74; Al 2.08 0.30 -2.22; O -0.33 1.49 2.73; O -2.98 0.53 -0.80; Al -0.15 -2.32 -2.14; Al -0.42 -0.23 3.14; O -2.57 1.10 1.69; O -2.90 -1.49 1.00; Al 2.24 -2.57 -0.92"}, "highest_top": {"distance_from_the_lowest_site_Å": 8.7, "film's_bonds_changed_since_then": {"broken": {"Al–O": 3, "Si–O": 1}, "made": {"Al–O": 4, "Si–O": 2}}, "neighbours_Å": "O 1.79, O 2.13, O 2.23, Si 2.25", "guest's_Bader_charge_e": 0.27, "cell's_moment_μB": 0, "highest_filled_level": {"over_the_film's_valence_edge_eV": 3.02, "share_on_the_guest": 0.87}, "film's_strain_energy_eV": 2.21, "atoms_within_3.6_Å_of_the_guest_xyz": "O 1.04 0.38 -1.40; O -1.04 -1.80 0.48; O -1.09 0.47 1.88; Si -0.55 0.67 -2.07; Si -2.00 -0.76 1.27; O 1.43 -0.46 2.35; Si 2.07 1.65 -1.27; O -3.00 -0.16 0.15; O -0.90 2.33 -1.97; O 1.34 2.93 -0.59; O -2.03 0.01 -2.60; Al 0.30 0.40 3.33; Si 2.34 -1.63 1.81; O 1.44 -2.85 1.16; Al -1.43 2.39 2.02; O -2.52 2.39 0.63; O 3.32 1.16 -0.40"}, "hops": [{"top_eV": 1.39, "top_is": "the highest point of a pull or a band, as no saddle converged", "neighbours_at_the_top_Å": "O 1.87, O 1.90, Si 2.25, O 2.45, Al 2.87", "next_site_eV": 0.32, "neighbours_there_Å": "O 1.86, O 1.89, Si 2.24, O 2.41, Al 2.72", "guest_moves_Å": 3.0, "film's_largest_move_Å": 1.2, "lesser_sites_passed": 1}, {"top_eV": 1.24, "top_is": "the highest point of a pull or a band, as no saddle converged", "neighbours_at_the_top_Å": "O 1.93, O 2.04, Si 2.13, O 2.24, O 2.28", "next_site_eV": 0.16, "neighbours_there_Å": "O 1.81, O 1.90, Si 2.09, O 2.22", "guest_moves_Å": 2.0, "film's_largest_move_Å": 0.6}, {"top_eV": 1.61, "neighbours_at_the_top_Å": "O 1.93, O 2.13, Al 2.26, O 2.33, O 2.41", "next_site_eV": 0.33, "neighbours_there_Å": "O 1.84, O 1.84", "guest_moves_Å": 4.2, "film's_largest_move_Å": 0.8, "lesser_sites_passed": 4}, {"top_eV": 1.12, "neighbours_at_the_top_Å": "O 1.84, O 2.31, Al 2.32, O 2.41", "next_site_eV": 0.15, "neighbours_there_Å": "O 1.84, O 1.90, Al 2.63", "guest_moves_Å": 2.0, "film's_largest_move_Å": 0.3}, {"top_eV": 1.26, "neighbours_at_the_top_Å": "O 1.93, O 1.93, Si 2.19", "next_site_eV": 0.51, "neighbours_there_Å": "O 1.76, O 1.81, Si 2.19", "guest_moves_Å": 2.7, "film's_largest_move_Å": 0.6, "lesser_sites_passed": 2}, {"top_eV": 1.64, "neighbours_at_the_top_Å": "O 1.79, O 2.13, O 2.23, Si 2.25", "next_site_eV": 0.67, "neighbours_there_Å": "O 1.87, O 1.89, Al 2.32, Al 2.74", "guest_moves_Å": 3.9, "film's_largest_move_Å": 0.6, "lesser_sites_passed": 2}], "film's_bonds_changed_at_the_end": {"broken": {"Al–O": 3, "Si–O": 1}, "made": {"Al–O": 4, "Si–O": 2}}, "lasting_change_in_the_film_eV": -1.15}}, "cell 2": {"search": "367 pulls and 15 bands met 121 sites and 37 converged saddles, in 9,493 force calls, of which the last 3,995 gained little or nothing.", "barrier_eV": {"r²SCAN": 1.67, "r²SCAN+rVV10": 1.66, "PBEsol": 1.6, "HSE06": 1.68, "DD-PBE0": 1.64}, "r²SCAN": {"lowest_site": {"film's_bonds_changed": "none", "neighbours_Å": "O 1.86, O 1.93, Al 2.56", "guest's_Bader_charge_e": -0.02, "cell's_moment_μB": 0, "highest_filled_level": {"over_the_film's_valence_edge_eV": 2.9, "share_on_the_guest": 0.89}, "film's_strain_energy_eV": 0.65, "atoms_within_3.6_Å_of_the_guest_xyz": "O -1.40 -1.06 -0.61; O 1.21 1.09 1.04; Al -0.29 1.90 1.59; Al 1.12 -2.05 1.05; Al -2.61 0.14 -0.16; O 2.62 -1.02 0.52; O 0.35 -2.93 -0.26; Si 2.62 0.36 1.45; O -0.12 -2.06 2.21; O -1.63 1.02 2.42; O -0.69 3.22 0.40; Al -1.68 -2.83 -0.63; O -2.79 1.85 -0.10; Al -0.12 3.12 -1.33; O 1.55 2.89 -1.04; O 1.11 -2.03 -2.70"}, "highest_top": {"distance_from_the_lowest_site_Å": 6.1, "film's_bonds_changed_since_then": "none", "neighbours_Å": "O 1.87, Si 2.15, O 2.17", "guest's_Bader_charge_e": 0.15, "cell's_moment_μB": 0, "highest_filled_level": {"over_the_film's_valence_edge_eV": 3.7, "share_on_the_guest": 0.89}, "film's_strain_energy_eV": 1.3, "atoms_within_3.6_Å_of_the_guest_xyz": "O -1.56 -1.03 0.08; Si -1.28 -0.70 -1.57; O 1.81 -1.11 -0.42; O 0.55 2.53 -0.42; O 0.41 -0.57 2.59; O -0.06 -0.66 -2.72; O -0.14 1.92 2.05; Si -0.63 0.62 2.79; Si 1.25 -2.63 -0.42; Al -2.43 -1.26 1.57; Al 3.21 -0.23 0.15; O -2.36 0.53 -2.15; O -2.22 0.35 2.37; Si 0.06 3.12 1.01; O 2.16 0.98 -2.38; O 0.76 -3.13 1.03; O 0.13 -3.07 -1.46; Si 1.38 -0.14 -3.22"}, "hops": [{"top_eV": 1.41, "neighbours_at_the_top_Å": "O 1.86, Al 2.18, O 2.46, O 2.49", "next_site_eV": 0.33, "neighbours_there_Å": "O 1.81, O 1.90, O 2.24, Al 2.29", "guest_moves_Å": 2.5, "film's_largest_move_Å": 0.5}, {"top_eV": 1.35, "neighbours_at_the_top_Å": "O 1.95, O 2.18, O 2.22, Al 2.28", "next_site_eV": 0.37, "neighbours_there_Å": "O 1.86, O 1.87, O 2.40, O 2.49, Al 2.64", "guest_moves_Å": 4.2, "film's_largest_move_Å": 0.7, "lesser_sites_passed": 5}, {"top_eV": 1.48, "neighbours_at_the_top_Å": "O 1.81, O 2.04, O 2.33", "next_site_eV": 0.47, "neighbours_there_Å": "O 1.89, O 1.90, Si 2.11", "guest_moves_Å": 3.7, "film's_largest_move_Å": 0.8, "lesser_sites_passed": 2}, {"top_eV": 1.67, "neighbours_at_the_top_Å": "O 1.87, Si 2.15, O 2.17", "next_site_eV": 0.6, "neighbours_there_Å": "O 1.84, O 1.87, Si 2.15, O 2.28", "guest_moves_Å": 3.2, "film's_largest_move_Å": 0.7, "lesser_sites_passed": 2}, {"top_eV": 1.61, "neighbours_at_the_top_Å": "O 1.94, O 2.04, O 2.23, Al 2.28", "next_site_eV": 0.59, "neighbours_there_Å": "O 1.86, O 1.86, Al 2.29", "guest_moves_Å": 4.2, "film's_largest_move_Å": 0.6, "lesser_sites_passed": 4}, {"top_eV": 1.33, "neighbours_at_the_top_Å": "O 1.89, O 2.03, O 2.26, Al 2.38", "next_site_eV": 1.3, "neighbours_there_Å": "O 1.89, O 1.91, Al 2.47, O 2.49", "guest_moves_Å": 2.7, "film's_largest_move_Å": 0.6, "lesser_sites_passed": 2}], "film's_bonds_changed_at_the_end": "none", "lasting_change_in_the_film_eV": 0.0}}}, "doubts": ["Some of these results are doubtful; see the notes after them."], "notes_on_the_results": {"doubts": ["At the highest top in cell 1, the state in DD-PBE0 has opposite spins on different atoms, but the structure was found without spin.", "At the highest top in cell 2, the state in DD-PBE0 has opposite spins on different atoms, but the structure was found without spin."]}, "run_times": ["further relaxations at one charge, in r²SCAN at the searches' cutoff, in our DFT code, 2 runs (113 atoms): 71 to 85 s each on one H100.", "a stretch of the search for hops, in r²SCAN at the searches' cutoff, in our DFT code, 3 runs (113 atoms): 621 to 1,512 s each on one H100.", "bands that could complete a lower chain, in r²SCAN at the searches' cutoff, in our DFT code, 3 runs (113 atoms): 45 to 88 s each on one H100.", "relaxations of the film with the guest taken out, in r²SCAN at the searches' cutoff, in our DFT code, 3 runs (112 atoms): 154 to 295 s each on 4 vCPUs (AMD EPYC 9755).", "single points in r²SCAN, with the search for lower states, in our DFT code, 7 runs (112 to 113 atoms): 44 to 888 s each on 8 vCPUs (AMD EPYC 9755).", "single points in r²SCAN, then r²SCAN+rVV10, then PBEsol, with the search for lower states, in our DFT code, 6 runs (113 atoms): 205 to 431 s each on 8 vCPUs (AMD EPYC 9755).", "single points in HSE06, then DD-PBE0, with the search for lower states, in our DFT code, 6 runs (113 atoms): 43 to 73 s each on one H100."]}